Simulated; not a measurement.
{"formula": "Rb3K3CrCl8", "space_group": "C2/m", "property": "magnetic ground state among collinear orders", "method": {"name": "r²SCAN+U+rVV10 (U = 1 eV on Cr)", "program": "dft", "known_error": "On oxides and halides with a U in our tests, it told rightly whether a magnet has a net moment or is an antiferromagnet in 158 of 184, missed measured ordered moments by 0.3 μB on average, and gave an order to 10 of 11 that really have none. Its competing phases and elements may have used any of our builds. Put on one zero, their energies agreed within 0.13 meV per atom in nine of ten, but about one magnetic run in fifty ended in another state."}, "notes": ["The moments are spins alone, and a site's is that within a sphere whose radius is about 0.4 of its atom's shortest bond.", "In our tests on five chlorides and bromides, the gap in r²SCAN with a U was up to 1.5 eV too narrow.", "With a U, an order of the d orbitals can distort a crystal far more than it really does."], "caution": "Some of these results are doubtful; see the notes after them.", "structure": {"cell": {"a": 15.252, "b": 8.757, "c": 8.994, "beta": 124.4}, "sites": [["Rb", "2a", 0, 0, 0], ["Rb", "4e", 0.25, 0.25, 0], ["K", "2d", 0, 0.5, 0.5], ["K", "4f", 0.25, 0.25, 0.5], ["Cr", "2c", 0, 0, 0.5], ["Cl", "4i", 0.2318, 0, 0.7227], ["Cl", "4i", 0.2553, 0, 0.2649], ["Cl", "8j", 0.0034, 0.1984, 0.3117]], "relaxed_in": "r²SCAN+U+rVV10 (U = 1 eV on Cr)", "starting_structure": "a calculated one from the Alexandria database"}, "values": {"magnetic_order": "ferromagnetic", "kind_of_order_is_decided_in_this_method": false, "net_moment_μB_per_formula_unit": 4.0, "magnetisation_T": 0.094, "site_moments_μB": {"Cr": 3.5}, "list_of_orders": [{"order": "parallel spins", "energy_meV_per_magnetic_atom": 0}, {"order": "spins opposed in none of the Cr–Cr pairs at 8.76 Å, none at 8.79 Å and all at 8.98 Å", "energy_meV_per_magnetic_atom": 0.0}, {"order": "spins opposed in all of the Cr–Cr pairs at 8.76 Å, half at 8.79 Å and half at 8.98 Å", "energy_meV_per_magnetic_atom": 0.0}, {"order": "spins opposed in none of the Cr–Cr pairs at 8.76 Å, all at 8.79 Å and none at 8.98 Å", "energy_meV_per_magnetic_atom": 0.1}]}, "ground_state": {"method": "r²SCAN+U+rVV10", "program": "dft", "energy_above_hull_meV_per_atom": 45}, "notes_on_the_results": {"notes": ["By their coarse meshes of k-points, the list's energies can be several meV off.", "The crystal's relaxation began in space group R-3m with 15 atoms in the primitive cell, and didn't keep that symmetry.", "The magnetic order is undecided, since the lowest states are too close to rank with confidence. One of them has opposed spins and no net moment, and the values are for another. The spins lie 8.8 Å or more apart and hardly couple, so they would be paramagnetic at all but the lowest temperatures.", "This is the lowest state found from five collinear starts. The list's distances and energies, per Cr, are from rougher runs with fewer k-points, on the structure relaxed from parallel spins. With the full k-points, and relaxed only where that promised a gain, the best other state lies within 0.1 meV per Cr of it. In the rougher runs, an opposed order at 0.0 meV per Cr has a gap in r²SCAN+U+rVV10 that is 0.06 eV wider than parallel spins'. The list leaves out further states, from +0.1 up.", "The electrons with a U may settle in several states, and this is the lowest that a search found in this cell. The orbitals with a U have less symmetry than the starting structure, and the atoms were free to follow. A run that starts from free atoms' orbitals, with high parallel spins, ends instead in a metal. That lies 16 meV per atom above the lowest state that a search of the orbitals finds, with both on a starting guess that a learned potential had relaxed and DFT hadn't."]}}